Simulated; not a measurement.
{"formula": "TaMo7", "space_group": "P4/mmm", "property": "relaxed structure and formation energy", "method": {"name": "r²SCAN", "program": "dft", "known_error": "On alloys and other crystals with few anions or none in our tests, it missed measured formation enthalpies by 0.05 eV per atom and volumes by 1.5% on average. Its competing phases and elements may have used any of our builds. Put on one zero, their energies agreed within 0.13 meV per atom in nine of ten, but about one magnetic run in fifty ended in another state."}, "notes": ["A learned potential took the relaxation's first steps, and DFT finished it. No distortion of lower symmetry was looked for, except any that an order of spins or orbitals brings, so the crystal may be unstable against one.", "The values with spin–orbit coupling rest on a further run, with no atom moved. All the others leave it out.", "The hull is built from a list of measured and predicted phases of these elements, in the same method. Most of those were relaxed by a learned potential and then loosely by DFT, which in a few left the potential's cell as it was.", "In our tests the cohesive energies of 22 transition metals missed by 0.4 eV per atom on average, and a compound carries its elements' errors in proportion.", "The states at the Fermi level are averaged over about 0.1 eV.", "A label such as Mo1 counts that element's sites, in the structure's order.", "The formation energy is relative to bcc Ta and bcc Mo."], "values": {"formation_energy_eV_per_atom": -0.069, "energy_above_hull_meV_per_atom": 4, "cohesive_energy_eV_per_atom": 5.99, "band_gap_eV": 0.0, "states_at_fermi_level_per_eV_per_atom": 0.43, "unenhanced_sommerfeld_coefficient_mJ_per_K2_per_mol_of_atoms": 1.02, "density_g_per_cm3": 11.14, "volume_Å3_per_atom": 15.89, "magnetic_order": "none", "formation_energy_with_spin_orbit_eV_per_atom": -0.07, "band_gap_with_spin_orbit_eV": 0.0, "states_at_fermi_level_with_spin_orbit_per_eV_per_atom": 0.44, "dimensions_of_bonding": 3, "is_polar": false, "nearest_neighbours_Å": {"Mo–Mo": 2.73, "Ta–Mo": 2.75}, "neighbours": {"Ta": "14 Mo (8 at 2.75 and 6 at 3.17 Å)", "Mo1": "12 Mo (8 at 2.73 and 4 at 3.17 Å) and 2 Ta at 3.17 Å", "Mo2": "10 Mo (8 at 2.75 and 2 at 3.17 Å) and 4 Ta at 3.17 Å", "Mo3": "14 Mo (8 at 2.73 and 6 at 3.17 Å)", "Mo4": "12 Mo (6 at 2.73 to 2.75 and 6 at 3.13 to 3.21 Å) and 2 Ta at 2.75 Å"}, "lowest_mixture_of_other_formulas": [{"formula": "Ta3Mo17", "space_group": "C2/m", "share_of_atoms": 0.714, "formation_energy_eV_per_atom": -0.086, "structure_is_from": "our own calculations"}, {"formula": "TaMo15", "space_group": "Pm-3m", "share_of_atoms": 0.286, "formation_energy_eV_per_atom": -0.037, "structure_is_by_analogy": true}], "energy_above_that_mixture_meV_per_atom": 4}, "structure": {"cell": {"a": 4.478, "c": 6.34}, "sites": [["Ta", "1a", 0, 0, 0], ["Mo", "1b", 0, 0, 0.5], ["Mo", "1c", 0.5, 0.5, 0], ["Mo", "1d", 0.5, 0.5, 0.5], ["Mo", "4i", 0, 0.5, 0.253]], "relaxed_in": "r²SCAN", "before_relaxation": {"source": "a calculated one from the Open Quantum Materials Database", "space_group": "P4/mmm", "cell": {"a": 4.494, "c": 6.363}, "sites": [["Ta", "1a", 0, 0, 0], ["Mo", "1b", 0, 0, 0.5], ["Mo", "1c", 0.5, 0.5, 0], ["Mo", "1d", 0.5, 0.5, 0.5], ["Mo", "4i", 0, 0.5, 0.2526]]}}, "notes_on_the_results": {"notes": ["Another structure of this formula, one from Alexandria in space group Immm, lies 1 meV per atom below the crystal, which counts as a tie, and has nearly the same volume.", "No lower state came from starting with parallel spins."]}, "run_times": {"relaxation_and_ground_state": ["The learned potential PET-MAD, first guess at the structure, which DFT may not use (8 atoms): 13 s on 4 vCPUs (AMD EPYC).", "r²SCAN single point, 5 runs (8 atoms): from 8 s (256 k-points, light settings) to 16 s (720 k-points) on 4 vCPUs (Intel Xeon), summing to 62 s.", "r²SCAN relaxation (8 atoms, 294 k-points, 6 steps): 13 s on 4 vCPUs (Intel Xeon).", "r²SCAN relaxation (8 atoms, 720 k-points, 5 steps): 12 s on 16 vCPUs (Intel Xeon).", "r²SCAN single point with band energies (8 atoms, 384 k-points, bands at 186 k-points): 30 s on 4 vCPUs (Intel Xeon).", "r²SCAN single point with density of states (8 atoms, 245 k-points, 1,960-point k-mesh for the density of states): 25 s on 4 vCPUs (Intel Xeon).", "r²SCAN+SOC single point with density of states (8 atoms, 245 k-points, 1,960-point k-mesh for the density of states): 35 s on 16 vCPUs (Intel Xeon).", "Together these used 22 vCPU-minutes."]}}